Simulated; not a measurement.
{"material": "amorphous Si₈₆B₁₄ oxide", "nominal_atomic_percent": {"B": 4.78, "O": 65.87, "Si": 29.35}, "how_its_cells_were_made": "The learned potential PET-MAD-S 1.6 cooled 6 melts of about 99 atoms (starting temperature 4400 to 4500 K) at 120 K/ps, with its pressure corrected to DFT's, to 45% of their starting temperature, and then to 300 K in a few ps. VASP, in r²SCAN+rVV10 without spin, then relaxed each glass's atoms and volume at 0 K. Springs kept the hot anions from pairing. So fast a quench leaves more disorder than a real glass has, and the composition may really crystallise or unmix.", "cell": "Number 6 of 6. One cell's values scatter about the glass's.", "atoms_in_the_cell": {"B": 4, "O": 64, "Si": 29}, "structure": {"method": "A learned potential's quench, last relaxed in r²SCAN+rVV10 by our DFT code.", "cubic_cell_side_angstrom": 11.43, "positions_angstrom": {"B": [[1.13, 9.34, 6.02], [11.22, 7.16, 6.28], [9.62, 3.39, 5.89], [0.38, 6.88, 8.7]], "O": [[10.2, 1.23, 10.53], [9.06, 10.72, 2.17], [5.5, 4.64, 2.15], [10.95, 2.22, 8.13], [3.21, 6.47, 5.07], [5.64, 0.15, 8.42], [5.02, 0.11, 3.59], [2.77, 1.58, 10.68], [1.62, 3.73, 8.42], [1.01, 5.76, 3.84], [2.73, 1.38, 4.08], [3.37, 10.73, 9.49], [7.26, 2.02, 7.5], [8.85, 4.05, 6.82], [5.35, 1.06, 5.97], [8.49, 8.38, 1.36], [0.21, 8.18, 9.1], [10.22, 4.9, 2.78], [10.11, 6.82, 5.58], [7.94, 8.39, 5.85], [9.69, 8.83, 3.94], [10.01, 11.33, 4.55], [10.56, 4.13, 5.22], [6.0, 7.2, 1.63], [7.76, 4.18, 3.37], [4.39, 5.07, 6.93], [5.16, 0.57, 10.98], [0.19, 10.16, 2.85], [8.21, 5.83, 1.28], [0.81, 5.99, 9.62], [11.21, 3.65, 10.31], [1.74, 10.05, 5.03], [8.32, 6.63, 3.78], [10.46, 10.62, 8.98], [5.52, 5.05, 4.67], [0.68, 8.08, 5.76], [0.93, 9.94, 7.24], [8.42, 10.97, 6.62], [0.91, 3.22, 3.63], [6.66, 4.44, 8.25], [9.41, 2.05, 5.7], [7.68, 9.12, 8.48], [3.17, 3.84, 4.89], [4.76, 2.64, 7.99], [4.32, 5.84, 0.2], [7.49, 0.69, 4.48], [3.78, 1.38, 1.68], [1.01, 11.17, 10.51], [9.96, 8.91, 7.22], [4.63, 3.19, 11.4], [0.09, 6.47, 7.43], [1.91, 8.14, 3.25], [7.26, 7.57, 10.71], [4.3, 4.83, 9.37], [5.59, 9.51, 10.01], [2.26, 4.33, 10.95], [2.76, 10.58, 2.67], [7.87, 10.14, 11.01], [5.77, 2.57, 3.82], [3.49, 6.28, 2.57], [1.35, 2.39, 6.11], [1.84, 1.06, 8.3], [10.35, 10.09, 0.11], [8.79, 3.15, 9.31]], "Si": [[7.13, 9.05, 10.01], [2.23, 0.41, 9.71], [4.83, 6.05, 1.7], [5.75, 1.45, 7.48], [10.84, 11.17, 10.45], [11.38, 4.51, 3.87], [3.56, 0.51, 3.0], [6.15, 4.09, 3.51], [8.91, 9.85, 0.81], [10.27, 2.55, 9.58], [4.06, 5.11, 5.37], [1.12, 4.42, 9.81], [7.91, 3.43, 7.98], [8.99, 7.68, 4.8], [4.95, 10.96, 9.74], [4.11, 1.67, 0.14], [5.05, 4.24, 8.12], [5.94, 1.1, 4.47], [8.42, 9.39, 7.06], [8.67, 5.39, 2.79], [2.04, 2.7, 4.68], [7.46, 7.22, 0.87], [11.15, 9.42, 8.18], [1.64, 9.71, 3.44], [2.36, 6.66, 3.68], [10.09, 10.27, 3.36], [8.82, 0.58, 5.41], [1.1, 2.36, 7.7], [3.86, 4.52, 10.87]]}}, "density": {"method": "The volume that VASP's r²SCAN+rVV10 gave after the learned potential's quench.", "known_error": "It was 4% from the measured density (root mean square) in 45 oxide glasses and dense films.", "g_per_cm3": 2.09}, "thermal_conductivity": {"method": "Calculated by the harmonic theory of Allen and Feldman, in r²SCAN+rVV10 without spin, by our plane-wave PAW DFT code. That relaxed the cell's atoms again at its volume, to 0.003 eV/Å, and found its force constants by perturbation theory, at 500 eV and Γ. They were interpolated to 4×4×4 wavevectors, with the long-ranged forces of the Born charges. A mode's diffusivity sums its couplings to the others by the heat flux, and we gave that sum's delta function a Gaussian's standard deviation of 1.6 meV, which is four spacings of the lower half of the modes. The modes have Bose–Einstein statistics, and the structure is frozen at every temperature. Anharmonicity, the long free paths of sound waves, any electrons' heat and a film's interfaces are left out.", "known_error": "It usually reads low, and it failed its check on films. For about 55 bulk oxide glasses at room temperature, it gave a median 0.8 of the measured value, and 0.65 to 1.1 for eight in ten. About a quarter of those were measured as diffusivities, which we multiplied by our own heat capacities. For 19 oxide and nitride films the median was 0.8 too, but that range was 0.5 to 1.6, and it predicted the changes between one laboratory's films no better than assuming none. In–Zn and In–Ga–Zn oxides read 0.45 to 0.75, and no oxide of Hf or Zr could be checked. Other temperatures are nearly unchecked, and the cold values can be much lower still, as Si₃N₄'s was at 100 K.", "at_300_k_w_per_m_k": 0.842, "along_x_y_and_z_at_300_k_w_per_m_k": [0.916, 0.759, 0.852], "by_temperature_w_per_m_k": {"100 K": 0.415, "150 K": 0.577, "200 K": 0.692, "250 K": 0.778, "300 K": 0.842, "400 K": 0.933, "500 K": 0.99, "600 K": 1.03}}, "dielectric_response": {"method": "Perturbation theory in r²SCAN+rVV10 by our DFT code, on a shifted 2×2×2 mesh, with the ions' part from the harmonic modes at Γ. One soft mode can dominate that part in a cell.", "known_error": "These weren't themselves checked against measurements. In 356 oxide cells both constants were a median 2% above those of a method in VASP, whose static constant erred by about 25% against measured oxides. That one was 1.6 to 1.8 times too high for five of nine films with much La or Zr, and only 0.4 to 0.6 of the four highest measured constants, those of Nb₂O₅, SrTa₂O₆, LaLuO₃ and a bismuth borate.", "electronic_dielectric_constant": 2.07, "static_dielectric_constant": 3.54, "mean_born_charges_e": {"B": 2.21, "O": -1.57, "Si": 3.17}}, "run_times": ["r²SCAN+rVV10 relaxation, perturbation theory with a field and Allen–Feldman sums in our DFT code (97 atoms): 397 s on 16 vCPUs (AMD EPYC)."]}